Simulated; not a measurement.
{"series": "Core levels after adsorption of ethyl compounds, EtX, on bare Si₀.₅Ge₀.₅(100), with buckled dimers (p(2×2))", "what_changes": "the head group X", "about": "These values are gathered from the members' own records, and the series may have further members that aren't given here. A pair of members is compared in the methods that have both. The methods disagree on it if two put it in opposite orders, each by more than any stated margin, and it's otherwise too close to tell if one is within that margin. Signs are counted likewise. A percentage is null where the mean size is within the margin. Agreement between methods doesn't show that they're right.", "quantities": [{"quantity": "shift of the named atom's line from the free molecule's, in eV", "methods_and_checks": ["Plane-wave PAW DFT in VASP 6.6.1, as the difference of total energies with and without a core hole, corrected on a surface for the hole's periodic images. Each functional takes the same structure, which r²SCAN+rVV10 in our DFT code relaxed, mostly from a learned potential's proposal. Each element's binding energies are tied to one measured line, so the functionals' agreement on their size shows little, and it's their changes between members that test them. The runs have a frozen core, and on our test molecules r²SCAN's 2p shifts of Al, Si, P and S were on average 6 to 7% larger than all-electron PySCF's, by up to 0.6 eV, and some metals' were off by as large a share or more. A small shift whose initial- and final-state parts nearly cancel can be off by a larger one. A member with unlike atoms of an element gives the sort that its note names. Unless the quantity names an element, that atom can be of another element from one member to the next, as the one that binds comes first. Outside metals each face has its own zero, its vacuum level, so a change of binding energy between faces includes that of their potentials, and spectra wouldn't show it as it stands. Members can differ in their site and coverage, and their own records have the known errors."], "members": [{"member": "EtOH", "note": "1s of O in EtOH, bonded to H and C, and to Si of the surface; counted from free EtOH's O bonded to H and C", "r²SCAN": 0.83, "HSE06": 0.8, "PBEsol": 0.63}, {"member": "EtSH", "note": "2p3/2 of S in EtSH, bonded to H and C, and to Si of the surface; counted from free EtSH's S bonded to H and C; its sort is unchecked against measurements", "r²SCAN": -0.06, "HSE06": -0.03, "PBEsol": -0.26}], "agreement": {"margin": 0.1, "all methods": {"on_each_member's_sign": {"agree": 1, "disagree": 0, "too_close_to_tell": 1}, "on_each_pair's_order": {"agree": 1, "disagree": 0}}, "HSE06 against r²SCAN": {"on_each_member's_sign": {"agree": 1, "disagree": 0, "too_close_to_tell": 1}, "on_each_pair's_order": {"agree": 1, "disagree": 0}, "mean_difference": 0.0, "mean_absolute_difference_as_percent_of_the_mean_size": 6.7, "mean_absolute_difference_in_changes_between_members_as_percent_of_their_mean_size": 6.7}, "PBEsol against r²SCAN": {"on_each_member's_sign": {"agree": 1, "disagree": 0, "too_close_to_tell": 1}, "on_each_pair's_order": {"agree": 1, "disagree": 0}, "mean_difference": -0.2, "mean_absolute_difference_as_percent_of_the_mean_size": 44.9, "mean_absolute_difference_in_changes_between_members_as_percent_of_their_mean_size": 0.0}}}, {"quantity": "C 1s binding energy from the clean face's vacuum level, in eV", "methods_and_checks": ["Plane-wave PAW DFT in VASP 6.6.1, as the difference of total energies with and without a core hole, corrected on a surface for the hole's periodic images. Each functional takes the same structure, which r²SCAN+rVV10 in our DFT code relaxed, mostly from a learned potential's proposal. Each element's binding energies are tied to one measured line, so the functionals' agreement on their size shows little, and it's their changes between members that test them. The runs have a frozen core, and on our test molecules r²SCAN's 2p shifts of Al, Si, P and S were on average 6 to 7% larger than all-electron PySCF's, by up to 0.6 eV, and some metals' were off by as large a share or more. A small shift whose initial- and final-state parts nearly cancel can be off by a larger one. A member with unlike atoms of an element gives the sort that its note names. Unless the quantity names an element, that atom can be of another element from one member to the next, as the one that binds comes first. Outside metals each face has its own zero, its vacuum level, so a change of binding energy between faces includes that of their potentials, and spectra wouldn't show it as it stands. Members can differ in their site and coverage, and their own records have the known errors."], "members": [{"member": "EtOH", "note": "1s of C in EtOH, bonded to 2 H, O and C; its own record has a doubt. Its energy was slow to settle, probably as electrons drifted into a level that the hole pulls down, so every functional's value may include some or all of that transfer.", "HSE06": 292.2, "PBEsol": 291.96}, {"member": "EtSH", "note": "1s of C in EtSH, bonded to 2 H, C and S; its own record has a doubt; its sort is unchecked against measurements. Its energy was slow to settle, probably as electrons drifted into a level that the hole pulls down, so every functional's value may include some or all of that transfer.", "HSE06": 290.72, "PBEsol": 290.54}]}, {"quantity": "shift from the substrate's own line, of a surface atom that the species has changed, in eV", "methods_and_checks": ["Plane-wave PAW DFT in VASP 6.6.1, as the difference of total energies with and without a core hole, corrected on a surface for the hole's periodic images. Each functional takes the same structure, which r²SCAN+rVV10 in our DFT code relaxed, mostly from a learned potential's proposal. Each element's binding energies are tied to one measured line, so the functionals' agreement on their size shows little, and it's their changes between members that test them. The runs have a frozen core, and on our test molecules r²SCAN's 2p shifts of Al, Si, P and S were on average 6 to 7% larger than all-electron PySCF's, by up to 0.6 eV, and some metals' were off by as large a share or more. A small shift whose initial- and final-state parts nearly cancel can be off by a larger one. A member with unlike atoms of an element gives the sort that its note names. Unless the quantity names an element, that atom can be of another element from one member to the next, as the one that binds comes first. Outside metals each face has its own zero, its vacuum level, so a change of binding energy between faces includes that of their potentials, and spectra wouldn't show it as it stands. Members can differ in their site and coverage, and their own records have the known errors."], "members": [{"member": "EtOH", "note": "2p3/2 of surface Si bonded to 2 Si and Ge, and to O of the species", "r²SCAN": 0.83, "HSE06": 0.88, "PBEsol": 0.76}, {"member": "EtSH", "note": "2p3/2 of surface Si bonded to 2 Si and Ge, and to S of the species; its sort is unchecked against measurements", "r²SCAN": 0.48, "HSE06": 0.53, "PBEsol": 0.45}], "agreement": {"margin": 0.1, "all methods": {"on_each_member's_sign": {"agree": 2, "disagree": 0}, "on_each_pair's_order": {"agree": 1, "disagree": 0}}, "HSE06 against r²SCAN": {"on_each_member's_sign": {"agree": 2, "disagree": 0}, "on_each_pair's_order": {"agree": 1, "disagree": 0}, "mean_difference": 0.05, "mean_absolute_difference_as_percent_of_the_mean_size": 7.6, "mean_absolute_difference_in_changes_between_members_as_percent_of_their_mean_size": 0.0}, "PBEsol against r²SCAN": {"on_each_member's_sign": {"agree": 2, "disagree": 0}, "on_each_pair's_order": {"agree": 1, "disagree": 0}, "mean_difference": -0.05, "mean_absolute_difference_as_percent_of_the_mean_size": 7.6, "mean_absolute_difference_in_changes_between_members_as_percent_of_their_mean_size": 11.4}}}]}